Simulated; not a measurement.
{"material": "amorphous La₄₀Sr₃₅Zr₁₇Hf₈ oxide", "nominal_atomic_percent": {"Hf": 3.27, "La": 16.33, "O": 59.18, "Sr": 14.29, "Zr": 6.94}, "how_its_cells_were_made": "The learned potential PET-MAD-S 1.6 cooled 6 melts of about 98 atoms (starting temperature 3900 to 4500 K) at 85 to 99 K/ps, with its pressure corrected to DFT's, to 45% of their starting temperature, and then to 300 K in a few ps. VASP, in r²SCAN+rVV10 without spin, then relaxed each glass's atoms and volume at 0 K. Springs kept the hot anions from pairing. So fast a quench leaves more disorder than a real glass has, and the composition may really crystallise or unmix.", "cell": "Number 2 of 6. One cell's values scatter about the glass's.", "atoms_in_the_cell": {"Hf": 3, "La": 16, "O": 58, "Sr": 14, "Zr": 7}, "structure": {"method": "A learned potential's quench, last relaxed in r²SCAN+rVV10 by our DFT code.", "cubic_cell_side_angstrom": 11.672, "positions_angstrom": {"Hf": [[2.14, 7.6, 4.51], [5.23, 7.11, 2.15], [10.82, 3.61, 10.24]], "La": [[5.75, 3.01, 1.88], [4.6, 5.27, 10.79], [2.92, 9.05, 11.2], [3.77, 4.8, 4.58], [11.62, 9.92, 1.62], [8.85, 5.96, 0.41], [1.12, 0.67, 10.7], [8.85, 0.2, 10.99], [4.0, 6.89, 7.63], [9.38, 0.07, 4.64], [4.93, 0.81, 10.44], [8.38, 8.78, 2.57], [7.59, 5.92, 8.37], [9.73, 8.33, 5.8], [7.31, 11.41, 7.62], [2.26, 3.73, 1.35]], "O": [[7.85, 4.34, 6.75], [0.78, 8.43, 11.52], [0.05, 0.66, 3.71], [4.68, 7.59, 0.34], [7.72, 10.13, 0.35], [10.85, 10.29, 6.52], [11.09, 1.83, 9.11], [8.2, 11.43, 2.7], [5.65, 6.89, 9.21], [7.13, 1.43, 9.41], [9.38, 2.63, 11.41], [6.2, 4.14, 9.3], [1.95, 10.94, 0.7], [9.98, 8.14, 1.04], [11.27, 7.25, 8.1], [9.66, 3.13, 4.2], [10.14, 5.45, 2.47], [10.99, 5.37, 11.22], [0.76, 0.98, 6.51], [2.42, 5.66, 0.23], [5.49, 0.76, 6.28], [2.86, 0.31, 4.66], [0.58, 2.83, 11.51], [7.91, 10.14, 5.77], [5.32, 5.65, 6.15], [3.03, 8.99, 5.96], [5.74, 3.22, 4.32], [0.06, 4.51, 8.42], [0.57, 3.18, 2.98], [5.84, 9.3, 2.67], [4.17, 2.86, 0.17], [5.42, 10.63, 8.87], [7.88, 7.53, 4.7], [1.47, 5.89, 3.56], [1.71, 8.94, 3.07], [0.62, 3.74, 5.64], [9.25, 0.97, 6.82], [3.41, 2.74, 5.99], [2.25, 6.1, 6.22], [4.14, 7.29, 3.89], [2.69, 8.16, 9.18], [3.11, 2.67, 3.39], [0.47, 10.76, 9.1], [8.96, 4.26, 9.48], [7.15, 6.78, 1.99], [2.99, 1.07, 9.21], [10.33, 5.67, 5.64], [6.8, 1.27, 0.46], [5.26, 0.69, 2.89], [4.86, 10.74, 0.32], [9.27, 10.78, 9.01], [10.83, 0.01, 0.4], [4.67, 5.16, 2.2], [10.27, 9.59, 3.8], [3.22, 5.07, 8.93], [6.95, 4.32, 0.29], [8.36, 7.29, 10.18], [0.41, 7.84, 5.54]], "Sr": [[3.45, 10.69, 2.55], [5.86, 8.79, 5.09], [1.13, 9.0, 7.64], [1.23, 6.22, 9.92], [10.32, 8.67, 10.14], [1.97, 2.99, 7.91], [10.5, 2.02, 1.88], [9.9, 3.26, 6.88], [5.76, 3.3, 7.08], [7.69, 5.1, 4.53], [6.34, 8.81, 10.51], [0.41, 6.65, 1.47], [0.9, 10.48, 4.91], [3.53, 11.34, 7.27]], "Zr": [[4.56, 1.54, 4.65], [10.9, 0.14, 7.84], [0.29, 5.85, 6.77], [7.55, 3.15, 10.43], [1.38, 2.01, 4.62], [6.46, 11.2, 1.62], [11.06, 4.53, 3.96]]}}, "density": {"method": "The volume that VASP's r²SCAN+rVV10 gave after the learned potential's quench.", "known_error": "It was 4% from the measured density (root mean square) in 45 oxide glasses and dense films.", "g_per_cm3": 5.8}, "thermal_conductivity": {"method": "Calculated by the harmonic theory of Allen and Feldman, in r²SCAN+rVV10 without spin, by our plane-wave PAW DFT code. That relaxed the cell's atoms again at its volume, to 0.003 eV/Å, and found its force constants by perturbation theory, at 500 eV and Γ. They were interpolated to 4×4×4 wavevectors, with the long-ranged forces of the Born charges. A mode's diffusivity sums its couplings to the others by the heat flux, and we gave that sum's delta function a Gaussian's standard deviation of 0.85 meV, which is four spacings of the lower half of the modes. The modes have Bose–Einstein statistics, and the structure is frozen at every temperature. Anharmonicity, the long free paths of sound waves, any electrons' heat and a film's interfaces are left out.", "known_error": "It usually reads low, and it failed its check on films. For about 55 bulk oxide glasses at room temperature, it gave a median 0.8 of the measured value, and 0.65 to 1.1 for eight in ten. About a quarter of those were measured as diffusivities, which we multiplied by our own heat capacities. For 19 oxide and nitride films the median was 0.8 too, but that range was 0.5 to 1.6, and it predicted the changes between one laboratory's films no better than assuming none. In–Zn and In–Ga–Zn oxides read 0.45 to 0.75, and no oxide of Hf or Zr could be checked. Other temperatures are nearly unchecked, and the cold values can be much lower still, as Si₃N₄'s was at 100 K.", "cautions": ["Some of these results are doubtful; see the notes after them."], "at_300_k_w_per_m_k": 0.762, "along_x_y_and_z_at_300_k_w_per_m_k": [0.757, 0.72, 0.811], "by_temperature_w_per_m_k": {"100 K": 0.442, "150 K": 0.579, "200 K": 0.667, "250 K": 0.724, "300 K": 0.762, "400 K": 0.807, "500 K": 0.83, "600 K": 0.843}, "notes_on_the_results": {"cautions": ["In this cell, the Bragg reflections are near or over our limit for a glass, so there may be some crystalline order."]}}, "dielectric_response": {"method": "Perturbation theory in r²SCAN+rVV10 by our DFT code, on a shifted 2×2×2 mesh, with the ions' part from the harmonic modes at Γ. One soft mode can dominate that part in a cell.", "known_error": "These weren't themselves checked against measurements. In 356 oxide cells both constants were a median 2% above those of a method in VASP, whose static constant erred by about 25% against measured oxides. That one was 1.6 to 1.8 times too high for five of nine films with much La or Zr, and only 0.4 to 0.6 of the four highest measured constants, those of Nb₂O₅, SrTa₂O₆, LaLuO₃ and a bismuth borate.", "electronic_dielectric_constant": 4.02, "static_dielectric_constant": 24.1, "mean_born_charges_e": {"Hf": 4.79, "La": 4.0, "O": -2.53, "Sr": 2.48, "Zr": 4.8}}, "run_times": ["r²SCAN+rVV10 relaxation, perturbation theory with a field and Allen–Feldman sums in our DFT code (98 atoms): 801 s on 16 vCPUs (Intel Xeon)."]}